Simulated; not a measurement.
{"formula": "TiAl3", "space_group": "I4/mmm", "property": "dilute substitutional solute", "of": {"solute": "Si"}, "method": {"name": "r²SCAN supercell, relaxed in a fixed cell and corrected for its strain", "program": "dft", "known_error": "In pure non-magnetic metals, plain r²SCAN missed 22 measured heats of solution by 0.13 eV on average and up to 0.5, 32 changes of volume by 0.6 Å³ and up to 3.8, with transition metals' the worst, and 18 bindings with a vacancy by 0.07 eV and up to 0.2, and all three heats at saturation were 0.3 to 0.7 eV too high; no compound was checked."}, "notes": ["One atom of Si took the place of one of Al or Ti in a supercell of 64 atoms that repeats every 10.8 Å, and the atoms were relaxed in the fixed cell. Each of three unlike sites was calculated.", "No site between the atoms was calculated. Each relaxation kept its starting symmetry, so a lower form with less would have been missed. Zero-point motion and the entropy of vibrations are left out.", "Only the kinds of vacancy beside the solute were calculated, and the host's commonest may be another.", "An element's sites are numbered in the order in which the structure lists them."], "caution": "The crystal's structure or ground state is in some doubt; see the notes after the results.", "structure": {"cell": {"a": 3.824, "c": 8.562}, "sites": [["Ti", "2a", 0, 0, 0], ["Al", "2b", 0, 0, 0.5], ["Al", "4d", 0, 0.5, 0.25]], "relaxed_in": "r²SCAN", "starting_structure": "a calculated one from the Materials Project"}, "values": {"replaces": "Al", "site": ["Al", "2b", 0, 0, 0.5], "heat_of_solution_from_its_element_eV": -0.45, "chemical_potential_of_the_replaced_atom_for_that_heat_from_its_element_eV": -0.31, "heat_of_solution_at_saturation_eV": -0.06, "change_of_volume_Å3_per_solute_atom": -3.6, "strongest_binding_with_a_neighbouring_vacancy_that_is_not_rare_at_that_chemical_potential_eV": -0.24, "that_vacancy_is_of": "Ti"}, "ground_state": {"method": "r²SCAN", "program": "dft", "energy_above_hull_meV_per_atom": 9, "magnetic_order": "none"}, "notes_on_the_results": {"notes": ["Its heat of solution on Al1 is −0.45 eV, counted from Si (space group Fd-3m), so dissolving it gives off heat. That is for the growth of the host that favours the solute most, with a chemical potential, counted from the element at 0 K, of −0.31 eV for Al, in equilibrium with solid TiAl₂ from the Materials Project. It would be −0.39 eV on Al2 and 1.48 eV on Ti, in the growth that favours each. So those differences aren't site preferences. In a growth in which the host is poorest in Al, the Si prefers the site of Al1 to that of Ti by 2.86 eV. In a growth in which the host is poorest in Ti, the Si prefers the site of Al1 to that of Ti by 1.61 eV. At saturation the heat on Al1 is −0.06 eV, with chemical potentials, counted from the elements at 0 K, of −0.08 eV for Si and 0.00 eV for Al, in equilibrium with solid Ti₂Al₅Si from our own calculations. That heat depends on how stable solid Ti₂Al₅Si really is, for which only a predicted structure was used. With little or no cost even then, it may dissolve far beyond the dilute limit, or form a compound that isn't listed.", "Relaxing moves the nearest atoms: 4 Ti by 0.09 Å inwards on average; 8 Al by 0.01 Å outwards on average. By the cell's stress and the host's bulk modulus, each atom of Si would shrink the crystal by 3.6 Å³, or 23% of a mean atom's volume. No moment was put on the solute.", "Its binding energy with a vacancy of Ti at 2.70 Å is −0.24 eV, so they repel. There the Si, which is on Al1, moves 0.04 Å towards the empty site. With other neighbours it is 0.15 eV for Al2 at 2.87 Å. Each is counted from the solute and the vacancy in cells of their own, with every cell corrected for its strain. A lone vacancy takes 1.84 eV on Ti and 2.51 eV on Al2, in the growth for which the heat of solution is given. A kind that takes over 0.3 eV more than the cheapest is rare, and its binding doesn't count.", "The remaining notes are on the crystal's structure and ground state.", "The crystal lies 9 meV per atom above another structure of this formula, in space group I4/mmm too but with its atoms arranged differently."]}, "run_times": {"this_property": ["Choice of a supercell: 3 s on 16 vCPUs (AMD EPYC).", "r²SCAN single point, 7 runs: from 6 s (4 atoms, 2,304 k-points) to 3.2 min (63 atoms, 144 k-points) on 4 vCPUs, summing to 8.2 min.", "r²SCAN single point, 10 runs: from 21 s (64 atoms, 16 k-points, spin-polarised) to 2.0 min (63 atoms, 144 k-points) on 16 vCPUs (AMD EPYC), summing to 8.7 min.", "r²SCAN relaxation in a fixed cell, 12 runs (16 k-points): from 16 s (64 atoms, 5 steps) to 34 s (64 atoms, 4 steps) on 16 vCPUs (AMD EPYC), summing to 4.4 min.", "r²SCAN relaxation in a fixed cell, 2 runs (64 atoms, 16 k-points, 4 steps): 59 to 66 s each on 4 vCPUs (Intel Xeon).", "Together these used 4.2 vCPU-hours.", "Its runs, timed or not, include those on the perfect crystal, but not any shared ones behind its elements' energies and its competing phases."]}}